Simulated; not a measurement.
{"formula": "Y3CoCu2", "space_group": "Pnma", "property": "magnetic ground state among collinear orders", "method": {"name": "r²SCAN", "program": "dft", "known_error": "On metals of V to Ni other than oxides and halides in our tests, it told rightly whether a magnet has a net moment or is an antiferromagnet in 82 of 96, made strong magnets' net moments 14% too large on average, and gave moments to 13 of 22 that have no magnetic order. Its competing phases and elements may have used any of our builds. Put on one zero, their energies agreed within 0.13 meV per atom in nine of ten, but about one magnetic run in fifty ended in another state."}, "notes": ["The moments are spins alone, and a site's is that within a sphere whose radius is about 0.4 of its atom's shortest bond.", "A label such as Y1 counts that element's sites, in the structure's order.", "r²SCAN puts the magnetic metals Cr, Fe and Co too low in energy beside many of their compounds, so one that has been made can seem unstable, most of all where that element is among its competing phases.", "Plain r²SCAN's moments in the antiferromagnetic metals that we tested were about right where the measured ones are large, but 1 to 2 μB too high where those are about 2 μB or less. Plain r²SCAN also gives moments, small or large, to many metals that have no magnetic order."], "caution": "Some of these results are doubtful; see the notes after them.", "values": {"magnetic_order": "antiferromagnetic", "kind_of_order_is_decided_in_this_method": true, "net_moment_μB_per_formula_unit": 0.0, "site_moments_μB": {"Y1": [0.04, -0.04], "Y2": [0.14, -0.14], "Y3": [0.04, -0.04], "Co": [1.09, -1.09]}, "list_of_orders": [{"order": "the ground state's order (spins opposed in none of the Co–Co pairs at 3.94 Å, all at 4.56 Å and all at 6.24 Å)", "energy_meV_per_magnetic_atom": -18.6}, {"order": "spins opposed in none of the Co–Co pairs at 3.94 Å, all at 4.56 Å and none at 6.24 Å", "energy_meV_per_magnetic_atom": -8.5}, {"order": "spins opposed in none of the Co–Co pairs at 3.94 Å, all at 4.56 Å and half at 6.24 Å", "energy_meV_per_magnetic_atom": -7.8}, {"order": "spins opposed in none of the Co–Co pairs at 3.94 Å, half at 4.56 Å and half at 6.24 Å", "energy_meV_per_magnetic_atom": -4.4}, {"order": "parallel spins on Co (0.8 μB on Co)", "energy_meV_per_magnetic_atom": 0}, {"order": "spins opposed in all of the Co–Co pairs at 3.94 Å, half at 4.56 Å and half at 6.24 Å (0.5 to 0.8 μB on Co)", "energy_meV_per_magnetic_atom": 8.2}]}, "structure": {"cell": {"a": 11.218, "b": 3.922, "c": 11.76}, "sites": [["Y", "4c", 0.0488, 0.25, 0.1252], ["Y", "4c", 0.2245, 0.25, 0.7949], ["Y", "4c", 0.3746, 0.25, 0.0495], ["Co", "4c", 0.119, 0.25, 0.3673], ["Cu", "4c", 0.3068, 0.25, 0.4884], ["Cu", "4c", 0.4873, 0.25, 0.8129]], "relaxed_in": "r²SCAN", "starting_structure": "a calculated one from the Alexandria database"}, "ground_state": {"method": "r²SCAN", "program": "dft", "energy_above_hull_meV_per_atom": 67}, "notes_on_the_results": {"notes": ["By their coarse meshes of k-points, the list's energies can be several meV off.", "Spins are parallel out to 3.92 Å, and opposed in all of the Co–Co pairs at 4.55 Å and in all at 6.25 Å. The spins form alternating (001) layers, 2.8 to 3.1 Å apart.", "This is the lowest state found from 11 collinear starts. The list's distances and energies, per Co, are from rougher runs with fewer k-points, on the structure relaxed from parallel spins. With the two compared states relaxed and with the full k-points, this state lies 18.3 meV per Co below the state whose large Co spins are parallel. The list leaves out further states, from +9.0 up."]}}